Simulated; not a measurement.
{"formula": "CsZnF4", "space_group": "C2/c", "property": "refractive index and optical absorption", "method": {"name": "r²SCAN by independent particles, moved to HSE06's gap, without excitons, local fields, phonons or spin–orbit coupling", "program": "dft", "known_error": "We have no test on magnets, and in our tests on 54 other crystals with direct gaps over 1.2 eV, it missed the refractive index measured below the gap by 3% on average."}, "notes": ["The onsets share the error of HSE06's gap. We have no test on such magnets, and in our tests on 44 magnetic insulators of 3d metals HSE06 missed the measured gap by 0.7 eV on average.", "The remaining notes are on the crystal's structure and ground state.", "r²SCAN can choose the wrong magnetic order, or give one to a crystal that really has none."], "caution": "Some of these results are doubtful; see the notes after them.", "values": {"refractive_index_at_long_wavelengths": 2.13, "electronic_permittivity": 4.55, "refractive_index_at_589_nm": 3.13, "refractive_index_at_589_nm_by_polarisation": {"along b": 2.2, "along c": 2.22, "perpendicular to the bc plane": 4.99}, "birefringence_at_long_wavelengths": 0.11, "birefringence_at_589_nm": 2.786, "abbe_number": null, "onset_of_direct_absorption_at_1_per_μm_eV": 1.87, "onset_above_band_gap_eV": 0.02, "onset_of_direct_absorption_at_10_per_μm_eV": 1.94, "direct_absorption_at_589_nm_per_μm": 33, "efficiency_of_an_ideal_solar_cell_0.5_μm_thick_by_direct_absorption_percent": 25.4}, "structure": {"cell": {"a": 13.642, "b": 5.638, "c": 5.552, "beta": 113.27}, "sites": [["Cs", "4e", 0, 0.238, 0.25], ["Zn", "4c", 0.25, 0.25, 0], ["F", "8f", 0.1039, 0.2769, 0.8488], ["F", "8f", 0.2368, 0.0449, 0.2546]], "relaxed_in": "r²SCAN", "starting_structure": "a calculated one from the Alexandria database"}, "ground_state": {"method": "r²SCAN", "program": "dft", "energy_above_hull_meV_per_atom": 17, "magnetic_order": "antiferromagnetic"}, "notes_on_the_results": {"notes": ["Every transition is moved up by 1.14 eV, which makes the least direct gap 1.85 eV, as in HSE06. That is also its band gap.", "The transition across r²SCAN's least direct gap is weak: its Kane energy 2|p|²/m is 0.03 eV, as a mean over polarisations. No transition at that point up to 3.0 eV higher has a mean Kane energy of 1 eV. But absorption is strong just above that gap, so the transition across the least direct gap doesn't describe the edge.", "The polarisations' onsets lie close together: their spread, from where one reaches 1 per μm to where all do, is 0.05 eV.", "Up to 9 eV, the mean ε₂, smoothed by 0.1 eV, has peaks of 12 at 2.1 eV and 3.3 at 4.1 eV.", "Light of 589 nm lies above the direct gap, so the index there is the real part of a complex one, which we haven't tested and which can change fast with the wavelength. The mean index doesn't rise from 656 nm to 486, where it is 3.69 and 1.14, so it has no Abbe number.", "The mean indices, the absorption, its onsets and the efficiency are from n and k averaged over the three principal polarisations, whose permittivities are the eigenvalues of the complex tensor. The electronic permittivity is the mean of those eigenvalues in the static limit, and so needn't be the mean index squared. At 589 nm the three polarisations have indices of 2.20, 2.22 and 4.99, and coefficients 4πk/λ of 46, 34 and 18 per μm. Where the polarisations differ much, a real film or powder can be far from their mean, depending on its grains' size and orientation. Strong transitions at lower photon energies push at least one polarisation's ε₁ near or below zero there. Local fields and those transitions' lifetimes would move and weaken that resonance, so the values at this wavelength are only rough.", "Sunlight (AM1.5G) offers 18.3 mA/cm² above the band gap of 1.85 eV, of which a film 500 nm thick on a mirror, with no reflection at its front, absorbs 17.8. With only the radiative loss of a perfect absorber with that gap, a film's efficiency would be 25.4%. That is as uncertain as the absorption near the edge.", "The shift exceeds the gap that it corrects, so the strength of the absorption near the edge is uncertain. Where that absorption is strong, the index is uncertain too, even at long wavelengths. In a magnet one shift for all transitions is crude, and those within an ion's own shell, which colour many such crystals, are missing.", "The remaining notes are on the crystal's structure and ground state.", "Where a spin is spread over several atoms, as here, the gap in r²SCAN was typically about half of HSE06's in our tests."]}, "run_times": {"this_property": ["HSE06 single point with band energies (24 atoms, 18 k-points, bands at 12 k-points, spin-polarised): 50 s on 16 vCPUs (AMD EPYC).", "r²SCAN single point with independent-particle optics (24 atoms, 100 k-points, 50-point k-mesh for the optics, 178 bands, k·p interpolation between the k-points, spin-polarised): 48 s on 16 vCPUs (AMD EPYC).", "r²SCAN single point with independent-particle optics (24 atoms, 100 k-points, 1 k-point for the optics, 32 empty bands, spin-polarised): 52 s on 16 vCPUs (AMD EPYC).", "Together these used 40 vCPU-minutes."]}}